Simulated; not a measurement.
{"formula": "Ti2Ir3Sn2", "space_group": "R3m", "property": "electric field gradients and quadrupole couplings", "method": {"name": "r²SCAN", "program": "dft", "known_error": "These runs use the DFT code's usual PAW data, as the ground state did."}, "notes": ["The gradients are for atoms at rest. Vzz is the tensor's principal value of largest size. A coupling is the size of eQVzz/h, for the isotope's tabulated quadrupole moment Q (Stone, IAEA, INDC(NDS)-0833, 2021). A site's number counts its element's sites in the structure's order.", "Spin–orbit coupling is left out, which can move the gradients at and beside Ir and Sn. In our tests it moved some heavy elements' by next to nothing, and Bi's in Bi₂Se₃ by over half.", "The gradients are those of the magnetic state, whose order, uneven filling of the orbitals or slight distortion can give a site a gradient or an asymmetry that the structure's symmetry forbids. Where it makes a site's atoms differ, the largest is given. An NQR line leaves out the hyperfine field of that order, which would split it.", "The remaining notes are on the crystal's structure and ground state.", "The magnetic orders were compared without spin–orbit coupling, which is strong on Ir, and can change which is lowest."], "caution": "The crystal's structure or ground state is in some doubt; see the notes after the results.", "structure": {"cell": {"a": 4.414, "c": 21.591}, "sites": [["Ti", "3a", 0, 0, 0], ["Ti", "3a", 0, 0, 0.4929], ["Ir", "3a", 0, 0, 0.1238], ["Ir", "3a", 0, 0, 0.6197], ["Ir", "3a", 0, 0, 0.8697], ["Sn", "3a", 0, 0, 0.2532], ["Sn", "3a", 0, 0, 0.742]], "relaxed_in": "r²SCAN", "starting_structure": "a guess, made by putting other elements into another crystal's structure, and relaxing or resizing it with learned potentials"}, "values": {"sites": {"Ti1": {"Vzz_1e21_V_per_m2": -4.81, "asymmetry": 0.0, "isotope": "49Ti", "quadrupole_coupling_size_MHz": 28.7, "highest_NQR_line_MHz": 6.16}, "Ti2": {"Vzz_1e21_V_per_m2": 4.79, "asymmetry": 0.0, "isotope": "49Ti", "quadrupole_coupling_size_MHz": 28.6, "highest_NQR_line_MHz": 6.13}, "Ir1": {"Vzz_1e21_V_per_m2": 3.18, "asymmetry": 0.0, "Vzz_axis": "along c (along its bonds to Sn and Ti)", "isotope": "191Ir", "quadrupole_coupling_size_MHz": 62.7, "highest_NQR_line_MHz": 31.4}, "Ir2": {"Vzz_1e21_V_per_m2": -2.05, "asymmetry": 0.0, "Vzz_axis": "along c (along its bonds to Sn and Ti)", "isotope": "191Ir", "quadrupole_coupling_size_MHz": 40.5, "highest_NQR_line_MHz": 20.3}, "Ir3": {"Vzz_1e21_V_per_m2": -0.17, "asymmetry": 0.0, "Vzz_axis": "along c (along its bonds to Sn and Ti)", "isotope": "191Ir", "quadrupole_coupling_size_MHz": 3.43, "highest_NQR_line_MHz": 1.71}, "Sn1": {"Vzz_1e21_V_per_m2": 9.69, "asymmetry": 0.0}, "Sn2": {"Vzz_1e21_V_per_m2": -7.91, "asymmetry": 0.0}}}, "ground_state": {"method": "r²SCAN", "program": "dft", "energy_above_hull_meV_per_atom": 44, "magnetic_order": "ferromagnetic"}, "notes_on_the_results": {"notes": ["By Löwdin's projections in the DFT code, Ir1's d orbitals hold 8.12 electrons, and dxy + dx²−y² − (dxz + dyz)/2 − dz² is +0.05, with z along the axis of Vzz; Ir2's d orbitals hold 8.16 electrons, and dxy + dx²−y² − (dxz + dyz)/2 − dz² is −0.01, with z along the axis of Vzz; Ir3's d orbitals hold 8.17 electrons, and dxy + dx²−y² − (dxz + dyz)/2 − dz² is −0.03, with z along the axis of Vzz. These counts move charge from anions to cations, so they compare only between sites with like neighbours, and to about 0.03 electron. A positive imbalance makes Vzz more positive, but uneven p orbitals, which aren't counted, often outweigh it.", "The gradient at Ir1, Ir2 and Ir3 is less sure than the known error says.", "At Ti1, Ti2, Sn1 and Sn2, a coarser mesh of k-points may change the gradient by up to a quarter, or by 0.04 × 10²¹ V/m² where it is small.", "The remaining notes are on the crystal's structure and ground state.", "DFT often gives a metal weak moments that the real one lacks, so this one's may not be real."]}, "run_times": {"this_property": ["r²SCAN single point with electric field gradients (7 atoms, 4,000 k-points, spin-polarised): 2.5 min on 16 vCPUs (Intel Xeon).", "r²SCAN single point with electric field gradients on a coarser k-mesh as a check (7 atoms, 1,728 k-points, spin-polarised): 5.3 min on 4 vCPUs (Intel Xeon).", "r²SCAN single point (7 atoms, 864 k-points, spin-polarised): 2.0 min on 4 vCPUs (AMD EPYC).", "Together these used 70 vCPU-minutes."]}}